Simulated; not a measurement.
{"formula": "SrMnRhO6", "space_group": "P312", "property": "phonon spectrum", "method": {"name": "harmonic phonons by finite displacements in r²SCAN", "program": "The DFT code for the forces and phonopy 4.13 for the interpolation, with our own scripts for the force constants and sums", "known_error": "In our tests on crystals that r²SCAN makes magnetic metals, the highest optical frequency at Γ, without any longitudinal shift, was typically 4% from the measured one and at worst 19% (12 crystals), but it gave a stable ferromagnet (hcp Co) a large imaginary mode in two programs."}, "notes": ["The force constants are from frozen waves at 4 distinct wavevectors, on a superlattice that is at least 10 Å across.", "The electrons are smeared by 0.15 eV, which weakens any anomaly that comes from the Fermi surface.", "The sums over the modes are given whether or not the crystal survives to each temperature, and leave out anharmonicity, thermal expansion, the electrons' part and the spins' part.", "The forces are those of its calculated ferrimagnetic order at 0 K.", "The k-points can move a metal's low modes far: in our tests a denser mesh raised one by half in one metal, and made a large imaginary one real in another.", "An instability that the Fermi surface causes between the calculated wavevectors could be missed, as could a weak one to a uniform strain.", "The Debye temperature is that of a Debye spectrum with the same mean frequency, and can lie far from the usual one, which rests on the sound waves.", "The dispersion's lines are in the reciprocal axes of the conventional cell, and run from Γ up to the wave that doubles the primitive cell. A point with * is interpolated, which is least sure for the lowest branches, and can make a real mode imaginary.", "The remaining notes are on the crystal's structure and ground state.", "r²SCAN can choose the wrong magnetic order, or give one to a crystal that really has none."], "caution": "Some of these results are doubtful; see the notes after them.", "structure": {"cell": {"a": 5.054, "c": 5.34}, "sites": [["Sr", "1a", 0, 0, 0], ["Mn", "1d", "1/3", "2/3", 0.5], ["Rh", "1f", "2/3", "1/3", 0.5], ["O", "6l", 0.0074, 0.3835, 0.6963]], "relaxed_in": "r²SCAN", "starting_structure": "a calculated one from the Alexandria database"}, "values": {"has_imaginary_modes": false, "highest_frequency_cm-1": 679, "optical_frequencies_at_gamma_cm-1": [124, 125, 125, 198, 229, 229, 266, 312, 312, 325, 364, 364, 459, 459, 495, 496, 496, 540, 540, 587, 605, 616, 616, 673], "frequencies_at_zone_boundary_cm-1": {"L": [42, 82, 108, 126, 130, 154, 214, 222, 229, 265, 278, 284, 294, 363, 365, 453, 480, 500, 508, 533, 559, 580, 581, 584, 635, 646, 658], "M": [62, 76, 107, 126, 132, 142, 217, 229, 237, 267, 269, 293, 295, 357, 359, 453, 483, 498, 500, 542, 555, 570, 576, 592, 621, 656, 675], "A": [70, 70, 104, 107, 107, 166, 201, 212, 212, 268, 314, 320, 320, 364, 364, 461, 461, 497, 497, 504, 546, 546, 595, 604, 604, 656, 662]}, "dispersion_cm-1": {"(ζ, 0, 0)": {"ζ = 0": [0, 0, 0, 124, 125, 125, 198, 229, 229, 266, 312, 312, 325, 364, 364, 459, 459, 495, 496, 496, 540, 540, 587, 605, 616, 616, 673], "ζ = 1/4*": [41, 70, 106, 108, 124, 146, 187, 228, 229, 266, 296, 303, 323, 352, 359, 456, 482, 494, 502, 516, 544, 546, 580, 606, 619, 632, 678], "ζ = 1/2": [62, 76, 107, 126, 132, 142, 217, 229, 237, 267, 269, 293, 295, 357, 359, 453, 483, 498, 500, 542, 555, 570, 576, 592, 621, 656, 675]}, "(ζ, ζ, 0)": {"ζ = 0": [0, 0, 0, 124, 125, 125, 198, 229, 229, 266, 312, 312, 325, 364, 364, 459, 459, 495, 496, 496, 540, 540, 587, 605, 616, 616, 673], "ζ = 1/3*": [81, 90, 121, 125, 135, 157, 204, 216, 233, 259, 288, 306, 309, 317, 372, 457, 486, 489, 493, 536, 559, 561, 581, 585, 655, 657, 666], "ζ = 1/2": [62, 76, 107, 126, 132, 142, 217, 229, 237, 267, 269, 293, 295, 357, 359, 453, 483, 498, 500, 542, 555, 570, 576, 592, 621, 656, 675]}, "(0, 0, ζ)": {"ζ = 0": [0, 0, 0, 124, 125, 125, 198, 229, 229, 266, 312, 312, 325, 364, 364, 459, 459, 495, 496, 496, 540, 540, 587, 605, 616, 616, 673], "ζ = 1/4*": [43, 45, 76, 118, 118, 145, 199, 220, 221, 267, 314, 318, 320, 364, 364, 459, 461, 496, 497, 500, 540, 545, 593, 609, 612, 621, 675], "ζ = 1/2": [70, 70, 104, 107, 107, 166, 201, 212, 212, 268, 314, 320, 320, 364, 364, 461, 461, 497, 497, 504, 546, 546, 595, 604, 604, 656, 662]}}, "density_of_states": {"bin_width_cm-1": 40, "percent_of_modes": [0, 5, 8, 7, 4, 8, 5, 9, 5, 4, 0, 5, 11, 8, 8, 7, 6]}, "mean_frequency_cm-1": 365, "mean_frequency_by_element_cm-1": {"Sr": 120, "Mn": 304, "Rh": 261, "O": 434}, "debye_temperature_of_the_mean_frequency_K": 701, "widest_gap_cm-1": 70, "branch_groups": [{"branches": 15, "range_cm-1": [0, 382], "kinetic_energy_percent": {"O": 47, "Sr": 20, "Rh": 16, "Mn": 16}}, {"branches": 12, "range_cm-1": [452, 679], "kinetic_energy_percent": {"O": 91}}], "zero_point_energy_meV_per_atom": 67.9, "vibrational_free_energy_meV_per_atom": {"50 K": 68, "100 K": 66, "200 K": 57, "298 K": 41, "600 K": -44, "1000 K": -212}, "vibrational_entropy_J_per_K_mol_atoms": {"50 K": 1.4, "100 K": 4.9, "200 K": 12.4, "298 K": 19.1, "600 K": 34.0, "1000 K": 46.1}, "isochoric_heat_capacity_J_per_K_mol_atoms": {"50 K": 3.0, "100 K": 7.4, "200 K": 14.6, "298 K": 18.8, "600 K": 23.1, "1000 K": 24.2}, "isochoric_specific_heat_at_298_K_J_per_g_K": 0.496, "mean_on_site_force_constant_N_per_m": {"Sr": 87, "Mn": 369, "Rh": 600, "O": 204}, "rms_displacement_along_one_axis_at_298_K_Å": {"Sr": 0.09, "Mn": 0.072, "Rh": 0.067, "O": 0.092}, "rms_displacement_along_one_axis_at_0_K_Å": {"Sr": 0.042, "Mn": 0.038, "Rh": 0.032, "O": 0.057}, "rms_displacement_by_axis_at_298_K_Å": {"Sr": {"c": 0.074, "perpendicular to c": 0.097}, "Mn": {"c": 0.084, "perpendicular to c": 0.065}, "Rh": {"c": 0.079, "perpendicular to c": 0.061}, "O": {"c": 0.1, "perpendicular to c": 0.088}}}, "ground_state": {"method": "r²SCAN", "program": "dft", "energy_above_hull_meV_per_atom": 80, "magnetic_order": "ferrimagnetic"}, "notes_on_the_results": {"notes": ["The zone's boundary is listed only where a wave doubles the cell. The softest mode there has 41% of its kinetic energy on Sr, 27% on O, 21% on Rh and 11% on Mn, and moves the atoms mostly perpendicular to c.", "It's calculated as a metal, without LO–TO splitting, so if the real crystal has a gap, the top of each band of modes may be too low.", "The remaining notes are on the crystal's structure and ground state.", "Without a U, the gap in r²SCAN of a compound with moments on an open d shell can be several times too narrow.", "The ground state leaves out spin–orbit coupling, which is strong on Rh, and can change or remove the moments, and with them the order and any gap."]}, "run_times": {"this_property": ["r²SCAN single point (9 atoms, 648 k-points, spin-polarised): 66 s on 4 vCPUs (Intel Xeon).", "r²SCAN single point, 46 runs (spin-polarised): from 27 s (9 atoms, 648 k-points) to 3.8 min (18 atoms, 324 k-points) on 16 vCPUs, summing to 42 min.", "phonopy, phonon spectrum and thermal properties from given force constants (9 atoms): 2 s on 4 vCPUs (AMD EPYC).", "phonopy, phonon density of states from given force constants (9 atoms): 1 s on 4 vCPUs (AMD EPYC).", "phonopy, phonon dispersion from given force constants (9 atoms): 1 s on 4 vCPUs (AMD EPYC).", "Together these used 11 vCPU-hours."]}}